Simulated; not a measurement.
{"formula": "Zr4FeZn3", "space_group": "P4/mmm", "property": "altermagnetism and spin splitting", "method": {"name": "r²SCAN", "program": "dft", "known_error": "Its classing of a given order agreed with a second analysis for all 137 antiferromagnets in our tests, so it is as sure as the calculated order and structure."}, "notes": ["The remaining notes are on the crystal's structure and ground state.", "r²SCAN puts the magnetic metals Cr, Fe and Co too low in energy beside many of their compounds, so one that has been made can seem unstable, most of all where that element is among its competing phases.", "r²SCAN can give a metal moments that are too large, or that the real one lacks, and can choose the wrong order."], "caution": "The crystal's structure or ground state is in some doubt; see the notes after the results.", "values": {"is_altermagnet": false, "largest_spin_moment_within_a_sphere_μB": 1.81}, "structure": {"cell": {"a": 3.296, "c": 13.209}, "sites": [["Zr", "2g", 0, 0, 0.1162], ["Zr", "2g", 0, 0, 0.3727], ["Fe", "1c", 0.5, 0.5, 0], ["Zn", "1d", 0.5, 0.5, 0.5], ["Zn", "2h", 0.5, 0.5, 0.2456]], "relaxed_in": "r²SCAN", "starting_structure": "a calculated one from the Alexandria database"}, "ground_state": {"method": "r²SCAN", "program": "dft", "energy_above_hull_meV_per_atom": 25, "magnetic_order": "antiferromagnetic", "kind_of_order_is_decided_in_this_method": false}, "notes_on_the_results": {"notes": ["In the calculated order, spins are parallel out to 13.18 Å, and opposed in all of the Fe–Fe pairs at 13.21 Å and in none at 13.59 Å. The real crystal's pattern can be another.", "It isn't an altermagnet, since a translation takes one spin's atoms to the other's, which makes the two spins' bands the same at every k-point. None of the orders that were searched is one.", "The remaining notes are on the crystal's structure and ground state.", "The magnetic order is undecided, since the lowest states are too close to rank with confidence."]}}